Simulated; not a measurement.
{"formula": "Y8CuTe4Se3", "space_group": "R-3m", "property": "orbital make-up of the electronic states", "method": {"name": "r²SCAN+rVV10, with Löwdin's projections of the states", "program": "our DFT code", "known_error": "In our tests on 61 crystals, our DFT code and VASP agreed within 0.05 eV on a centre and 1 point on a share nine times in ten, but another choice of orbitals often changes a share by 10 to 60% of itself, and typically moves a centre by 0.1 eV, or by 0.3 for an early metal's d and 0.7 for a metal's p."}, "notes": ["Our DFT code projects the states on free atoms' orbitals, made orthogonal by Löwdin's method, and our own script averages over energy, so counts and shares are approximate.", "A shell's centre is the mean energy of the middle 80% of its filled states, over all its element's atoms, and its marks are the means around their 10% and 90% points. Its count includes its share of the bonds, so a formally empty shell has one too.", "Energies are from the Fermi level, and states are counted down to −12 eV, or −17 for Y 4d, Te 5s, Te 5p and Se 4p. A shell may have gaps between its marks, so its centre is a mean and needn't be a level. Weight in a distant band can pull a mark far out, and the centre too.", "Densities of states are of both spins, and are converged to about 5%, except beside narrow peaks and in dips. Those at the Fermi level are averaged over about 0.1 eV, so beside a steep edge they take in its tail.", "The rest of the states lies in shells that aren't named, such as most elements' outer s, or in no orbital, as between the atoms. Most metals' empty p shells aren't projected on, so their neighbours' counts and shares take in part of that weight.", "The d shell of Y is wide enough to take in part of the neighbours' states, so its weight in the filled states and at the Fermi level can be too high.", "These states are calculated without spin–orbit coupling, which would split Se 4p and Te 5p."], "values": {"filled_shells": {"Y 4d": {"electrons_per_atom": 2.2, "centre_eV": -3.02, "lower_mark_eV": null, "upper_mark_eV": -0.3}, "Cu 3d": {"electrons_per_atom": 9.6, "centre_eV": -3.48, "lower_mark_eV": -3.7, "upper_mark_eV": -3.2}, "Te 5s": {"electrons_per_atom": 1.6, "centre_eV": -12.58, "lower_mark_eV": -12.9, "upper_mark_eV": -12.0}, "Te 5p": {"electrons_per_atom": 4.6, "centre_eV": -4.17, "lower_mark_eV": -5.6, "upper_mark_eV": -3.0}, "Se 4p": {"electrons_per_atom": 4.6, "centre_eV": -5.12, "lower_mark_eV": -6.0, "upper_mark_eV": -4.0}}, "states_at_the_fermi_level_per_eV_per_atom": 0.55, "mean_states_per_eV_per_atom_in_ranges_from_the_fermi_level": {"−1.5 to 0 eV": 0.38, "−0.3 to 0 eV": 0.37, "0 to 0.3 eV": 0.46, "0 to 1.5 eV": 0.6}, "shares_at_the_fermi_level_percent": {"Y 4d": 78, "Te 5p": 6, "Se 4p": 2, "Cu 3d": 1, "the rest": 12}, "states_at_the_fermi_level_per_eV_per_atom_of_its_element": {"Y 4d": 0.86, "Cu 3d": 0.099, "Te 5s": 0.004, "Te 5p": 0.14, "Se 4p": 0.06}}, "structure": {"cell": {"a": 8.351, "c": 21.004}, "sites": [["Y", "6c", 0, 0, 0.2591], ["Y", "18h", 0.1581, 0.8419, 0.0723], ["Cu", "3a", 0, 0, 0], ["Te", "3b", 0, 0, 0.5], ["Te", "9d", 0.5, 0, 0.5], ["Se", "9e", 0.5, 0, 0]], "relaxed_in": "r²SCAN+rVV10", "starting_structure": "a calculated one from the Alexandria database"}, "ground_state": {"method": "r²SCAN+rVV10", "program": "our DFT code", "energy_above_hull_meV_per_atom": 15, "magnetic_order": "none"}, "notes_on_the_results": {"notes": ["Part of Y 4d lies far down, among the s bands, which pull its lower mark down to −8.7 eV, so that isn't given as a value.", "Within 1.5 eV of the Fermi level the density of states, per eV and atom and averaged over about 0.1 eV, is highest (0.94) at the upper end of that range. Unaveraged, it is under 0.002, as in a gap or a very light band, from about −2.44 to −1.34 eV."]}, "run_times": {"this_property": ["Our DFT code, r²SCAN+rVV10 single point with density of states (16 atoms, 5×5×5 k-mesh, 10×10×10 k-mesh for the density of states): 65 s on 16 vCPUs (Intel Xeon)."]}}